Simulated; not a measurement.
{"material": "amorphous Ti₇₀B₃₀", "nominal_atomic_percent": {"B": 30.0, "Ti": 70.0}, "how_its_cells_were_made": "The learned potential PET-MAD-S 1.6 cooled 6 melts of about 100 atoms (starting temperature 2700 to 3000 K) at 74 to 81 K/ps, with its pressure corrected to DFT's, to 45% of their starting temperature, and then to 300 K in a few ps. VASP, in r²SCAN at one k-point, without spin, then relaxed each glass's atoms and volume at 0 K. So fast a quench leaves more disorder than a real glass has, and the composition may really crystallise or unmix.", "cell": "Number 2 of 6. One cell's values scatter about the glass's.", "atoms_in_the_cell": {"B": 30, "Ti": 70}, "structure": {"method": "A learned potential's quench, relaxed in r²SCAN by VASP.", "cubic_cell_side_angstrom": 11.094, "positions_angstrom": {"B": [[4.26, 1.07, 7.85], [4.97, 3.54, 9.88], [1.52, 1.83, 7.71], [1.71, 9.37, 6.77], [0.11, 5.26, 5.42], [7.38, 7.68, 1.3], [4.95, 10.68, 1.14], [2.14, 7.19, 2.83], [6.92, 8.86, 3.99], [7.63, 4.84, 3.95], [6.28, 2.5, 10.85], [10.79, 4.72, 6.96], [0.58, 3.29, 3.04], [7.08, 8.62, 8.0], [4.74, 11.09, 9.0], [1.35, 2.01, 4.01], [6.26, 7.84, 2.71], [2.94, 1.4, 6.82], [3.77, 0.57, 1.95], [8.06, 0.75, 2.91], [0.28, 0.74, 1.08], [8.14, 1.1, 7.95], [4.07, 2.28, 2.28], [4.96, 6.12, 0.48], [10.34, 6.6, 1.86], [10.7, 10.39, 1.68], [0.82, 4.63, 4.07], [2.93, 8.57, 2.15], [7.26, 1.62, 6.5], [5.43, 4.24, 8.29]], "Ti": [[10.4, 1.37, 3.08], [2.88, 10.14, 0.34], [2.38, 6.04, 4.85], [3.86, 10.45, 6.21], [5.04, 2.16, 6.05], [4.8, 3.98, 1.05], [6.67, 5.68, 1.91], [8.28, 8.63, 5.95], [10.5, 1.18, 8.23], [2.42, 8.69, 4.55], [5.06, 8.36, 0.76], [0.24, 6.46, 10.54], [6.42, 10.73, 7.4], [9.32, 7.83, 8.61], [4.23, 6.49, 2.73], [8.99, 5.66, 0.46], [3.45, 1.18, 4.15], [9.76, 4.65, 3.09], [6.79, 4.15, 6.25], [8.49, 7.27, 3.23], [8.81, 3.18, 7.44], [0.3, 3.59, 8.78], [3.27, 7.65, 6.98], [9.24, 8.67, 0.47], [2.47, 4.17, 10.77], [10.66, 2.94, 5.33], [1.96, 5.59, 8.32], [7.91, 3.17, 1.52], [1.1, 0.48, 5.81], [8.61, 2.36, 9.96], [1.85, 3.51, 6.12], [6.24, 6.45, 4.67], [10.9, 9.79, 7.83], [9.06, 0.53, 0.77], [6.67, 6.42, 7.66], [9.4, 5.43, 8.68], [6.94, 4.61, 10.06], [1.58, 10.65, 2.95], [5.57, 3.73, 3.75], [4.13, 1.51, 10.75], [1.92, 8.29, 9.22], [9.25, 9.96, 3.38], [3.32, 3.1, 8.4], [4.66, 9.69, 3.2], [8.46, 10.26, 9.22], [9.14, 0.38, 5.95], [0.42, 7.08, 6.84], [6.37, 11.08, 10.55], [2.93, 3.82, 3.51], [11.09, 6.98, 3.96], [0.65, 8.32, 1.64], [8.02, 2.52, 4.4], [4.45, 5.94, 9.43], [1.96, 2.04, 1.68], [9.02, 5.75, 5.74], [2.4, 10.91, 8.53], [1.24, 1.61, 10.17], [1.18, 5.34, 1.96], [7.08, 9.87, 1.88], [2.77, 6.96, 0.4], [7.02, 7.57, 10.15], [4.37, 5.02, 6.35], [10.64, 3.16, 0.72], [4.84, 8.8, 8.94], [10.91, 9.27, 5.27], [0.18, 10.13, 10.58], [6.55, 11.07, 4.66], [6.0, 1.33, 2.07], [6.15, 2.08, 8.59], [5.59, 8.58, 5.96]]}}, "density": {"method": "The volume that VASP's r²SCAN gave after the learned potential's quench.", "known_error": "Against 31 measured amorphous metals it was 3% high on average, and its root-mean-square error in a change was 9%.", "g_per_cm3": 4.47}, "resistivity": {"method": "Calculated by the Kubo–Greenwood formula, in r²SCAN without spin, by our plane-wave PAW DFT code, at 500 eV on a shifted 3×3×3 mesh. The formula's delta function is broadened to a half-width of 0.1 eV at 1/e of its height. The conductivity is averaged over the axes. The structure is VASP's relaxed one, with no thermal motion, so the temperature enters only by the Fermi function. Spin–orbit coupling, localisation beyond the cell, and a real sample's impurities, voids and surfaces are left out.", "known_error": "It narrowly missed our bar on 93 measured amorphous metals with under 40% of Mn, Fe and Co. It was about 10% low on average, and the root-mean-square error of the logarithm was 26% (32% among films), against 53% for one constant. By a split made afterwards, the 71 that are based on transition metals give 21% against 28%, with 83% of clearly different pairs in the right order, where our bar is 85%. All ten that measure over 300 µΩ cm came out at 0.4 to 0.7 of that. Only one of the 93 held nitrogen, and none was a boride or phosphide of an early transition metal.", "cautions": ["Some of these results are doubtful; see the notes after them."], "at_300_k_microohm_cm": 209.0, "at_other_broadenings_microohm_cm": {"0.05 eV": 227.0, "0.2 eV": 201.0, "0.4 eV": 191.0}, "notes_on_the_results": {"cautions": ["In this cell, the program found no broadening at which the conductivity is level at 300 K.", "The ten checked alloys that were calculated at over 200 µΩ cm came out at 0.5 to 1.4 of their measured values, and mostly too low."]}}, "density_of_states": {"method": "Our sums over the same levels, in r²SCAN without spin, by our plane-wave PAW DFT code, each broadened by exp(−x²/s²) with s = 0.15 eV, and counting both spins.", "known_error": "It wasn't checked against measurements. A measured Sommerfeld coefficient is larger than the bare one, by the electrons' coupling to vibrations and spins.", "at_the_fermi_level_per_ev_and_atom": 0.84}, "run_times": ["r²SCAN ground state and Kubo–Greenwood sums in our DFT code (100 atoms): 149 s on 16 vCPUs (AMD EPYC)."]}